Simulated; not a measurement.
{"formula": "TiBr2", "space_group": "P-3m1", "property": "relaxed structure and ground state", "method": {"name": "BEEF-vdW", "program": "VASP 6.6.1", "in_general": "The crystal is relaxed with density functional theory in VASP, a plane-wave PAW code, using BEEF-vdW, a nonlocal van der Waals functional that was trained on molecules, solids and surfaces, with spin. DFT starts from a learned potential's guess (PET-MAD or PET-OMat) where that lies near the starting structure, and from the starting structure too where the guess goes far. A few collinear magnetic orders are tried wherever a moment survives, and the relaxation keeps the starting symmetry unless such an order lowers it. All this is at 0 K, for perfectly ordered crystals, without zero-point energy, spin–orbit coupling or a Hubbard U. VASP gives the energies, forces and stresses, and our own optimiser moves the atoms and the cell, with the stress corrected for the finite cutoff."}, "caution": "Some of these results are doubtful; see the notes after them.", "values": {"volume_Å3_per_atom": 28.64, "density_g_per_cm3": 4.01, "formation_energy_eV_per_atom": -1.104, "band_gap_eV": 0.37, "least_direct_gap_eV": 0.48, "magnetic_order": "antiferromagnetic", "net_spin_moment_μB_per_formula_unit": 0.0, "largest_atomic_spin_moment_μB": 1.52}, "structure": {"cell": {"a": 3.856, "c": 6.673}, "sites": [["Ti", "1a", 0, 0, 0], ["Br", "2d", "1/3", "2/3", 0.2334]], "relaxed_in": "BEEF-vdW", "starting_structure": "a calculated one from the Materials Project", "before_relaxation": {"space_group": "P-3m1", "cell": {"a": 3.881, "c": 6.424}, "sites": [["Ti", "1a", 0, 0, 0], ["Br", "2d", "1/3", "2/3", 0.2349]]}}, "measured": ["Measured at an unlisted temperature: a = 3.629 Å and c = 6.492 Å (Ehrlich et al., Zeitschrift für anorganische und allgemeine Chemie 312, 80, 1961; COD 1535971). The relaxed volume is 16.1% larger. Only the cell is compared, since that entry's coordinates are uncertain."], "notes_on_the_results": {"notes": ["Relaxed TiBr₂: space group P-3m1, 3 atoms in the primitive cell, 28.64 Å³ per atom, 4.01 g/cm³", "Neighbours: Ti has 6 Br at 2.72 Å [TiBr₆ octahedron]. Br has 3 Ti at 2.72 Å. The shortest Ti–Ti distance is 3.86 Å.", "The strongest bonds, judged by their lengths, form layers, and the shortest contact between those is Br–Br at 4.20 Å.", "DFT ends in this structure both from the starting structure and from a learned potential's guess.", "Formation energy: −1.104 eV per atom, from hcp Ti (space group P6_3/mmc) and solid Br₂ (space group Cmce).", "Magnetism: undecided, since the states that were compared may fill their orbitals differently. The results here are for the one that ends lowest, which is antiferromagnetic, with no net moment. Spins are opposed in 2/3 of the Ti–Ti pairs at 3.86 Å. The spins form alternating (011) layers, 3.0 Å apart. The moments within atomic spheres, whose radii are about 0.4 of each atom's shortest bond and so grow with it, are Ti ±1.52 μB.", "This is the lowest state found from 13 collinear starts. On the structure relaxed from parallel spins, rougher runs with fewer k-points give the states these energies in meV per Ti, by the share of Ti–Ti pairs that are opposed: this order (2/3 at 3.81 Å, 2/3 at 6.60 Å and all at 6.74 Å), −19.8; 2/3 at 3.81 Å, 2/3 at 6.60 Å and half at 6.74 Å, −19.8; 2/3 at 3.81 Å, 2/3 at 6.60 Å and none at 6.74 Å, −19.7; 2/3 at 3.81 Å, 1/3 at 6.60 Å and all at 6.74 Å, −18.5; parallel, 0. With each relaxed and with the full k-points, this state lies 28 meV per Ti below parallel spins. The list leaves out further states, from −18.4 up. In the list, the state at 0 is a metal.", "The starting symmetry leaves electrons in a partly filled degenerate level, which this order's lower symmetry splits. Parallel spins weren't found with it split alike, so the difference between the two isn't a coupling of spins alone, and isn't counted as one.", "This order strains the crystal by up to 0.5%, which is averaged out in the structure above. Before that averaging, Ti has 6 Br (4 at 2.71 and 2 at 2.74 Å).", "Band gap (BEEF-vdW): 0.37 eV, indirect. The least direct gap is 0.48 eV. That is in the zone of the magnetic cell, which is twice as large as the crystal's primitive cell and folds its bands."]}, "run_times": {"this_calculation": ["VASP, BEEF-vdW single point, 18 runs (light settings): from 18 s (3 atoms, 196 k-points) to 18 min (12 atoms, 48 k-points, spin-polarised) on 16 vCPUs, summing to 48 min.", "The learned potential PET-OMat, finite-difference Hessian to precondition DFT's relaxation, 6 runs: from 8 s (3 atoms) to 10 s (6 atoms) on 4 vCPUs (Intel Xeon), summing to 53 s.", "VASP, BEEF-vdW relaxation, 6 runs (spin-polarised): from 2.5 min (3 atoms, 288 k-points, 3 steps) to 8.1 min (3 atoms, 1,536 k-points, 3 steps) on 16 vCPUs, summing to 32 min.", "VASP, BEEF-vdW single point with band energies (6 atoms, 135 k-points, bands at 304 k-points, spin-polarised): 5.5 min on 16 vCPUs (AMD EPYC).", "Together these used 23 vCPU-hours."]}}